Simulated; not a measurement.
{"formula": "ZnTa2O6", "space_group": "Imm2", "property": "surface energy and band edges", "of": {"face": "(2 1 1)", "terminations": ["half a plane of O, with O at 0.21 Å and Ta at 0.77 Å beneath it as cut", "half a plane of O, with O at 0.18 Å and Ta at 0.43 Å beneath it as cut"]}, "method": {"name": "r²SCAN on a slab", "program": "dft"}, "notes": ["The cut leaves half of one plane on each side, and a face that ends in a whole plane can have very different values.", "The cut breaks 10.8 Ta–O (1.94 to 2.07 Å) and 3.2 Zn–O (2.10 Å) bonds per nm², for the two new faces together.", "The slab's two sides differ, so its energy and stress are their means, and any pair of numbers is in the order of the terminations.", "The slab is bare and stoichiometric. A learned potential (PET-OMat) chose its cut.", "The values leave out spin–orbit coupling.", "The remaining notes are on the crystal's structure and ground state.", "In a wide-gap oxide of Ti, V, Nb, Ta, Mo or W, the gap in r²SCAN is typically 0 to 15% below the measured edge of absorption, by our tests."], "caution": "Some of these results are doubtful; see the notes after them.", "values": {"mean_surface_energy_J_per_m2": null, "ionisation_energy_eV": null, "electron_affinity_eV": null}, "structure": {"cell": {"a": 5.625, "b": 7.483, "c": 5.152}, "sites": [["Zn", "2a", 0, 0, 0], ["Ta", "4d", 0, 0.2562, 0.468], ["O", "2a", 0, 0, 0.6196], ["O", "2b", 0, 0.5, 0.352], ["O", "8e", 0.2277, 0.1842, 0.1815]], "relaxed_in": "r²SCAN", "starting_structure": "a calculated one from the Alexandria database", "slab": {"atoms": 144, "thickness_A": 18.8, "surface_cell": {"a": 9.04, "b": 10.69, "gamma": 73.4}}}, "ground_state": {"method": "r²SCAN", "program": "dft", "energy_above_hull_meV_per_atom": 47, "magnetic_order": "none"}, "notes_on_the_results": {"notes": ["As cut, the slab has an electric field inside, from a polar cut or from charge that passes between its sides, and it wasn't relaxed. Another termination of this face needn't have one. Such a field tilts a slab's levels, and makes its energy depend on its thickness. So its figures are unreliable, and none is given as a value.", "The remaining notes are on the crystal's structure and ground state.", "The crystal lies 47 meV per atom above another structure of this formula, a measured one (COD 2002311) in space group Pbcn."], "on_the_method": {"known_error": "None applies, since it gives no value."}}, "run_times": {"this_property": ["The learned potential PET-OMat, first guess at the structure, which DFT may not use (9 atoms): 7 s on 4 vCPUs (AMD EPYC).", "The learned potential PET-OMat, screening and relaxations of candidate slabs, 4 runs (at most 128 atoms): from 93 s (1 face) to 9.8 min (12 faces) on 16 vCPUs (AMD EPYC), summing to 16 min.", "r²SCAN relaxation in a fixed cell, 4 runs (cell with vacuum): from 37 s (54 atoms, 8 k-points, 7 steps) to 95 s (90 atoms, 8 k-points, 8 steps) on 16 vCPUs (Intel Xeon), summing to 3.9 min.", "r²SCAN single point, 7 runs: from 10 s (9 atoms, 112 k-points) to 66 s (36 atoms, 12 k-points, cell with vacuum) on 4 vCPUs (Intel Xeon), summing to 3.4 min.", "r²SCAN single point, 13 runs: from 20 s (54 atoms, 6 k-points, cell with vacuum) to 21 min (144 atoms, 36 k-points, cell with vacuum) on 16 vCPUs, summing to 36 min.", "r²SCAN single point with band energies, 2 runs (12 k-points, cell with vacuum): 47 s (54 atoms, bands at 22 k-points) and 1.8 min (90 atoms, bands at 18 k-points) on 16 vCPUs (Intel Xeon).", "r²SCAN single point with band energies, 2 runs (9 atoms, bands at 1 k-point): 6 s (48 k-points) and 7 s (4×4×4 k-mesh) on 4 vCPUs (Intel Xeon).", "HSE06 single point with band energies (9 atoms, 48 k-points, bands at 3 k-points): 7 s on 16 vCPUs (Intel Xeon).", "HSE06 single point, 2 runs (6 k-points, cell with vacuum): 57 s (36 atoms) and 92 s (54 atoms) on 16 vCPUs (Intel Xeon).", "Together these used 16 vCPU-hours.", "These runs were for 5 cuts of its faces together."]}}